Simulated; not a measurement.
{"formula": "GaBF4", "space_group": "Pnma", "property": "relaxed structure and formation energy", "method": {"name": "r²SCAN", "program": "dft", "known_error": "On oxides and halides in our tests, it missed measured formation enthalpies by 0.07 eV per atom and volumes by 1% on average. Its competing phases and elements may have used any of our builds. Put on one zero, their energies agreed within 0.13 meV per atom in nine of ten, but about one magnetic run in fifty ended in another state."}, "notes": ["A learned potential took the relaxation's first steps, and DFT finished it. No distortion of lower symmetry was looked for, except any that an order of spins or orbitals brings, so the crystal may be unstable against one.", "The hull is built from a list of measured and predicted phases of these elements, in the same method. Most of those were relaxed by a learned potential and then loosely by DFT, which in a few left the potential's cell as it was.", "A label such as F1 counts that element's sites, in the structure's order.", "The formation energy is relative to α-Ga, α-rhombohedral B and F₂ molecules.", "Our list of phases has no other structure of this formula, so none was compared.", "The gap of a halide in r²SCAN is typically 25 to 35% too narrow, by our tests."], "values": {"formation_energy_eV_per_atom": -2.633, "energy_above_hull_meV_per_atom": 11, "cohesive_energy_eV_per_atom": 4.72, "band_gap_eV": 5.36, "gap_is_direct": false, "least_direct_gap_eV": 5.38, "density_g_per_cm3": 3.1, "volume_Å3_per_atom": 13.98, "magnetic_order": "none", "dimensions_of_bonding": 3, "is_polar": false, "nearest_neighbours_Å": {"B–F": 1.39, "Ga–F": 2.52}, "neighbours": {"Ga": "6 F (3 at 2.52 to 2.54 and 3 at 2.87 to 2.96 Å) [4 more F at 3.07 to 3.14 Å]", "B": "4 F (1 at 1.39 and 3 at 1.41 Å)", "F1": "1 B at 1.41 Å and 1 Ga at 2.52 Å (B–F–Ga 134°)", "F2": "1 B at 1.39 Å and 1 Ga at 2.87 Å (B–F–Ga 161°)", "F3": "1 B at 1.41 Å and 2 Ga at 2.54 and 2.96 Å"}, "lowest_mixture_of_other_formulas": [{"formula": "BF3", "space_group": "P2_1/c", "share_of_atoms": 0.667, "formation_energy_eV_per_atom": -2.998, "structure_is_from": "the Materials Project"}, {"formula": "GaF3", "space_group": "R-3c", "share_of_atoms": 0.222, "formation_energy_eV_per_atom": -2.903, "structure_is_from": "the Materials Project"}, {"formula": "Ga", "share_of_atoms": 0.111}], "energy_above_that_mixture_meV_per_atom": 11}, "structure": {"cell": {"a": 8.698, "b": 5.434, "c": 7.098}, "sites": [["Ga", "4c", 0.1929, 0.25, 0.1842], ["B", "4c", 0.076, 0.25, 0.6778], ["F", "4c", 0.1923, 0.25, 0.5396], ["F", "4c", 0.4312, 0.25, 0.9039], ["F", "8d", 0.0943, 0.0388, 0.791]], "relaxed_in": "r²SCAN", "before_relaxation": {"source": "a calculated one from the Alexandria database", "space_group": "Pnma", "cell": {"a": 8.713, "b": 5.623, "c": 7.19}, "sites": [["Ga", "4c", 0.1936, 0.25, 0.1744], ["B", "4c", 0.0645, 0.25, 0.6821], ["F", "4c", 0.1832, 0.25, 0.5468], ["F", "4c", 0.4191, 0.25, 0.9026], ["F", "8d", 0.0802, 0.0434, 0.7961]]}}, "notes_on_the_results": {"notes": ["Through its 6 F, Ga shares edges with 2 Ga, and corners with 6 B. Through its 4 F, B shares corners with 6 Ga.", "No moments survive from a start with parallel spins.", "The band gap is indirect, from a point near k = (0, 0.4, 0) to the zone-boundary point k = (0, 0.5, 0.5). The least direct gap lies at the zone-boundary point k = (0, 0.5, 0.5). Here k is in the reciprocal axes of the conventional cell."]}, "run_times": {"relaxation_and_ground_state": ["The learned potential PET-MAD, first guess at the structure, which DFT may not use (24 atoms): 19 s on 4 vCPUs (Intel Xeon).", "r²SCAN single point (24 atoms, 36 k-points, spin-polarised): 21 s on 4 vCPUs (AMD EPYC).", "r²SCAN relaxation, 2 runs (24 atoms): 9 s (120 k-points, 2 steps) and 14 s (36 k-points, 10 steps) on 16 vCPUs (AMD EPYC).", "r²SCAN single point with band energies, 2 runs (24 atoms, 36 k-points): 6 s (bands at 29 k-points) and 8 s (bands at 57 k-points) on 16 vCPUs (AMD EPYC).", "r²SCAN single point with band energies (24 atoms, 36 k-points, bands at 20 k-points): 16 s on 4 vCPUs (AMD EPYC).", "Together these used 14 vCPU-minutes."]}}